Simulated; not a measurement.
{"formula": "Ca3RhN3", "space_group": "P6_3/m", "property": "optical response and colour of a metal", "method": {"name": "r²SCAN", "program": "dft", "known_error": "In our tests on 21 metals, its reflectance near 633 nm missed the measured one by 4 percentage points in the median, but by 19 to 28 in copper, TiN and AuAl₂, and in an earlier test by 38 in VN."}, "notes": ["The spectrum is that of independent particles, without local fields or spin–orbit coupling. The free electrons' damping isn't calculated, but taken as 0.1 eV. The transitions between bands are smeared by 0.1 eV, and their lifetimes, which would smooth peaks and dips, are left out.", "A reflectance is a flat surface's at normal incidence, and the colour is that of its mirror reflection in daylight. They and ε are means over polarisations. The film is free-standing and has that mean ε, and the sunlight is AM1.5G. The sphere is far smaller than the wavelength, and a value for a range is a mean over photon energy.", "The lowest plasmon is taken as the first energy at which ε₁ rises through zero with an ε₂ under 2, or under 5 if that zero is sharp. The strongest peak of energy loss can lie far higher."], "caution": "The crystal's structure or ground state is in some doubt; see the notes after the results.", "structure": {"cell": {"a": 7.286, "c": 4.945}, "sites": [["Ca", "6h", 0.3617, 0.0962, 0.25], ["Rh", "2c", "1/3", "2/3", 0.25], ["N", "6h", 0.1006, 0.7153, 0.25]], "relaxed_in": "r²SCAN", "starting_structure": "a calculated one from the Materials Project"}, "values": {"unscreened_plasma_energy_of_free_electrons_eV": 1.2, "least_unscreened_plasma_energy_over_polarisations_eV": 0.84, "polarisation_of_plasmon_and_onset": "along c", "lowest_plasmon_eV": 0.76, "interband_onset_eV": null, "width_of_clear_window_above_plasmon_eV": 0.15, "reflectance_percent": {"450 nm": 30, "550 nm": 28, "633 nm": 23, "650 nm": 22}, "permittivity_at_633_nm": {"ε1": 8.3, "ε2": 1.4}, "interband_ε2": {"0.5 eV": 1.9, "0.75 eV": 1.5, "1 eV": 6.3, "1.25 eV": 7.9, "1.5 eV": 3.8, "2 eV": 1.7, "3 eV": 7.8, "5 eV": 3.8}, "colour_CIELAB": {"L*": 59, "a*": -3, "b*": -4, "C*": 5}, "sunlight_absorbed_by_an_opaque_piece_percent": 73, "daylight_through_a_10_nm_film_percent": 61, "width_of_hyperbolic_range_eV": 0.34, "absorption_of_a_small_sphere_in_water_um2_per_um3": {"400 to 700 nm": 6.0, "700 to 1350 nm": 5.6}, "mean_interband_ε2_from_800_to_2500_nm": 4.7}, "ground_state": {"method": "r²SCAN", "program": "dft", "energy_above_hull_meV_per_atom": 53, "magnetic_order": "none"}, "notes_on_the_results": {"notes": ["The free electrons' plasma energy is 1.20 eV (0.8 across c and 1.7 along c). The plasmon is given for light polarised along c, where the crystal conducts best. With the transitions between bands, the lowest plasmon lies at 0.76 eV, where that polarisation's ε₁ rises through zero and ε₂, with the free electrons' part, is 1.3. By axis, the lowest plasmons are: 6.27 eV (a zero at 0.28 eV is too damped) across c and 0.76 eV along c.", "Up to 8 eV, the mean ε₂ of the transitions between bands has local peaks of 9.0 at 1.2 eV, 13 at 3.3 eV and 6.7 at 5.6 eV. For light polarised along c, the ε₂ of the transitions between bands is already over 1 at 0.3 eV, the lowest energy that is looked at, so no onset is given. But it falls under 1 higher up. Counting only energies below 5 eV, it stays there longest from 1.67 eV, and that stretch ends at 2.20 eV. It stays under 1 from the plasmon up to 0.90 eV, which is a clear window of 0.15 eV.", "At 633 nm, by axis, ε is 9.6 + 2.0i across c and 5.6 + 0.25i along c. Depending on the polarisation, it reflects 27% across c and 17% along c, a contrast of 10 points.", "Between 0.5 and 5 eV, a small sphere of it in water absorbs with its most prominent peak at 4.52 eV, where its cross-section for each volume is 56 μm² per μm³ and ε is 0.61 + 4.5i for the polarisation that absorbs most. The sphere's plasmon needs ε₁ near −3.5 and a small ε₂.", "From 0.35 eV to 0.69 eV the crystal is hyperbolic: ε₁ is negative for one polarisation and positive for another, and in both larger in size than ε₂. The loss matters least at 0.53 eV, where ε is 8.6 + 2.6i across c and −8.0 + 2.6i along c. Its lower end is set by the positive ε₁, and just beyond it ε is 4.3 + 4.8i across c. Its upper end is set by the negative ε₁, and just beyond it ε is −1.3 + 1.4i along c.", "The remaining notes are on the crystal's structure and ground state.", "Another structure of this formula, one from OQMD in space group Cmcm, lies 42 meV per atom below the crystal."]}, "run_times": {"this_property": ["r²SCAN single point with independent-particle optics (14 atoms, 324 k-points, 172 bands, k·p interpolation between the k-points): 91 s on 4 vCPUs (AMD EPYC)."]}}